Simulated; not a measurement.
{"material": "amorphous Si₀.₉Hf₀.₁O₂ on monolayer MoTe₂", "family": "amorphous insulators on monolayer channels", "design": {"channel": "MoTe2", "host": "Si", "guest": "Hf", "share": 0.1, "nitrogen": 0}, "what": "one periodic stack of amorphous Si₀.₉Hf₀.₁O₂ and monolayer MoTe₂, with two interfaces", "formula": "Hf5Mo12H8O108Si47Te24", "method": "A stack is periodic, with one perfect trigonal prismatic sheet of 12 formula units between the two faces of a film of the insulator. The film was melted and quenched alone by the learned potential PET-MAD, with every mass set to 25 u, and four hydrogens on each face, which extra anions balance (two H₂O in an oxide). Restraints kept it within 21 Å, the anions apart, and each hydrogen on an anion near its face. That potential, with D3's dispersion, laid the sheet on the film and set the stack's height. Then r²SCAN+rVV10 relaxed its atoms for up to about eight steps at Γ, and r²SCAN at one other k-point lined up the sheet and the film's middle by the potentials at their atoms. The insulator's edges are medians over 6 cells of the glass alone, which PET-MAD quenched and r²SCAN relaxed. They are from PBE0 with 1/ε∞ of exact exchange, in one snapshot of PET-MAD's zero-point and 300 K vibrations. The sheet is cut from the 2H crystal, as r²SCAN+rVV10 relaxes that. Its edges are the free sheet's in HSE06, each moved as spin–orbit coupling moves r²SCAN's. The code is our DFT code, but for the crystal, the spin–orbit shifts and the glass's ε∞, which are VASP's.", "check_against_measurements": {"summary": "This method failed its check, against 20 barriers for holes by photoemission on MoS₂ and WS₂ of one or more layers. A change of insulator was 1.31 eV off (root mean square), where 0.5 was allowed and predicting no change gives 1.28. The values were 1.0 eV off, and the worst, one each of TiO₂ and ZnO, 2.5 eV. Three changes of channel on silica were 0.95 eV off, against 0.57. Six conduction edges by internal photoemission were from 0.4 eV too low to 1.4 eV too high. These figures are from before hydrogen was tethered to the anions in the melt. The channel's gap, which the barrier for electrons subtracts, is unchecked, as are the density, the permittivity and the bonds.", "properties": {}}, "caveats": ["The barriers rest on the dipoles of the film's faces, which the potential and the assumed amount of hydrogen set, and the standard errors leave that out. The potential feels no long-range field, and nothing keeps a film unpolarised. So a stack's barriers are for the film's middle, between faces whose own can differ by 2 eV. An insulator that is grown on a sheet may meet it quite differently, and its screening of the sheet's gap isn't included.", "A stack has a gap if r²SCAN gives it over 0.3 eV at its one k-point. The others are averaged in, and the mean is unsound if they are the majority.", "By our own rule, a cell is partly crystallised if its cations' strongest Bragg peak is over half a perfect crystal's. Glassy ones have 0.15 to 0.4 of it, and some lie between.", "The hybrid's gaps of these glasses can miss those of real films by about 2 eV either way. Silica's is 9.9 eV against a measured 8.9 (Afanas'ev and Stesmans, 2000).", "The quick quench leaves defects in some films, such as molecules of water, or silicon with under four anions."], "against_photoemission": "This very pair wasn't compared. In the check's SiO₂ on multilayer MoTe₂, the insulator's conduction edge over the channel's valence edge is 0.28 eV below one group's measured value. This design may miss by another amount.", "this_stack": {"electron_barrier_ev": 2.418, "hole_barrier_ev": 5.341, "r2scan_gap_at_one_k_point_ev": 1.51}, "mean_of_all_stacks": {"electron_barrier_ev": 2.294, "hole_barrier_ev": 5.465, "percent_with_a_gap": 100.0}, "partly_crystallised": false, "strongest_bragg_peak_of_the_cations": 0.192, "closest_pair_across_without_hydrogen": {"atoms": "Te–O", "angstrom": 2.95}, "hydrogens_on_no_anion": 0, "quench_ps": 13.8, "structure_from_learned_potential": {"lattice_angstrom": [[12.271, 0.0, 0.0], [-6.135, 10.627, 0.0], [0.0, 0.0, 28.712]], "sites_fractional": [["Mo", 0.1654, 0.6575, 0.0609], ["Te", 0.8331, 0.326, 0.9987], ["Te", 0.832, 0.3226, 0.1244], ["Mo", 0.3318, 0.9893, 0.0606], ["Te", 0.9979, 0.657, 0.999], ["Te", 0.0008, 0.6583, 0.1247], ["Mo", 0.1646, 0.1561, 0.0624], ["Te", 0.8321, 0.8232, 0.9994], ["Te", 0.8332, 0.8253, 0.1245], ["Mo", 0.3323, 0.492, 0.0621], ["Te", 0.999, 0.1572, 0.9992], ["Te", 0.9975, 0.1569, 0.1243], ["Mo", 0.4988, 0.8238, 0.0605], ["Te", 0.1656, 0.4904, 0.9988], ["Te", 0.1646, 0.4914, 0.124], ["Mo", 0.4997, 0.325, 0.0621], ["Te", 0.165, 0.9904, 0.999], ["Te", 0.1672, 0.9901, 0.1245], ["Mo", 0.6661, 0.6581, 0.0625], ["Te", 0.3308, 0.3236, 0.0007], ["Te", 0.3317, 0.3246, 0.1244], ["Mo", 0.8318, 0.9906, 0.0615], ["Te", 0.4995, 0.656, 0.9989], ["Te", 0.4989, 0.6592, 0.1243], ["Mo", 0.6671, 0.1576, 0.0608], ["Te", 0.3318, 0.8231, 0.9977], ["Te", 0.3322, 0.8225, 0.1228], ["Mo", 0.8337, 0.4912, 0.0626], ["Te", 0.4992, 0.1585, 0.9989], ["Te", 0.5, 0.1557, 0.1226], ["Mo", 0.9996, 0.8241, 0.062], ["Te", 0.6684, 0.4926, 0.0007], ["Te", 0.6662, 0.4911, 0.125], ["Mo", 0.9984, 0.3242, 0.0616], ["Te", 0.6659, 0.9906, 0.9982], ["Te", 0.6645, 0.9902, 0.1235], ["O", 0.0796, 0.9741, 0.5025], ["Si", 0.8628, 0.8421, 0.6937], ["O", 0.4623, 0.2429, 0.2236], ["Si", 0.518, 0.8933, 0.513], ["Si", 0.2808, 0.5613, 0.5916], ["Si", 0.0228, 0.3412, 0.6194], ["O", 0.1732, 0.4236, 0.6125], ["Si", 0.5834, 0.4356, 0.8722], ["O", 0.6473, 0.3824, 0.5548], ["Si", 0.4166, 0.1053, 0.615], ["Si", 0.6438, 0.3312, 0.4435], ["Si", 0.5153, 0.2673, 0.5353], ["O", 0.378, 0.1819, 0.7603], ["O", 0.7111, 0.242, 0.4339], ["O", 0.009, 0.9392, 0.3294], ["O", 0.3287, 0.3297, 0.634], ["O", 0.7132, 0.9764, 0.7766], ["O", 0.2515, 0.8244, 0.4468], ["O", 0.441, 0.7874, 0.4732], ["O", 0.6304, 0.0012, 0.3249], ["O", 0.948, 0.2465, 0.3996], ["O", 0.3916, 0.6107, 0.7258], ["O", 0.3798, 0.9018, 0.3068], ["O", 0.0926, 0.6711, 0.7747], ["O", 0.4751, 0.2376, 0.6413], ["O", 0.1583, 0.9914, 0.7787], ["O", 0.5664, 0.0453, 0.7287], ["Si", 0.1093, 0.5247, 0.2936], ["O", 0.3118, 0.6677, 0.3995], ["Si", 0.8364, 0.3529, 0.7516], ["O", 0.8878, 0.4491, 0.5307], ["Si", 0.7073, 0.0759, 0.7414], ["O", 0.7668, 0.2803, 0.6042], ["O", 0.311, 0.0697, 0.2846], ["O", 0.4447, 0.6354, 0.8171], ["Si", 0.1187, 0.5652, 0.7527], ["O", 0.0358, 0.5878, 0.2682], ["O", 0.4561, 0.0189, 0.6446], ["O", 0.2466, 0.6428, 0.3091], ["O", 0.7771, 0.0688, 0.449], ["O", 0.3336, 0.2972, 0.2833], ["Si", 0.0367, 0.0792, 0.5087], ["O", 0.3191, 0.4062, 0.7784], ["Hf", 0.284, 0.3321, 0.5692], ["Si", 0.4395, 0.9649, 0.6977], ["O", 0.1946, 0.8471, 0.5409], ["O", 0.3557, 0.6465, 0.6359], ["Si", 0.4683, 0.3654, 0.6509], ["O", 0.1419, 0.4273, 0.2664], ["O", 0.7771, 0.0825, 0.693], ["O", 0.3842, 0.9611, 0.2215], ["O", 0.7492, 0.4662, 0.4632], ["O", 0.5702, 0.479, 0.617], ["Si", 0.9137, 0.1163, 0.4248], ["Si", 0.3423, 0.5466, 0.7773], ["Si", 0.3047, 0.035, 0.7675], ["O", 0.7928, 0.6276, 0.5714], ["Hf", 0.212, 0.3427, 0.3059], ["O", 0.8332, 0.7202, 0.3597], ["O", 0.6412, 0.8964, 0.5341], ["Si", 0.0528, 0.7038, 0.8244], ["O", 0.6914, 0.7804, 0.8206], ["Si", 0.8289, 0.4469, 0.8461], ["O", 0.039, 0.4558, 0.3408], ["Si", 0.7755, 0.946, 0.5604], ["Si", 0.701, 0.1318, 0.4709], ["O", 0.979, 0.7789, 0.8128], ["O", 0.9183, 0.9494, 0.7911], ["O", 0.6695, 0.6958, 0.2965], ["O", 0.346, 0.9912, 0.9009], ["Si", 0.8645, 0.0744, 0.6533], ["O", 0.5355, 0.2508, 0.4804], ["O", 0.0742, 0.181, 0.3258], ["Si", 0.7668, 0.8802, 0.7801], ["Hf", 0.904, 0.373, 0.3861], ["O", 0.7933, 0.4198, 0.7906], ["O", 0.0136, 0.8405, 0.5959], ["O", 0.7894, 0.8295, 0.5773], ["Hf", 0.4557, 0.368, 0.7683], ["O", 0.1749, 0.7887, 0.8564], ["O", 0.2227, 0.6357, 0.5626], ["Si", 0.2718, 0.7832, 0.5686], ["O", 0.9624, 0.5761, 0.8524], ["O", 0.1563, 0.8325, 0.2599], ["O", 0.7848, 0.2095, 0.769], ["O", 0.8231, 0.737, 0.6537], ["O", 0.7472, 0.1175, 0.2464], ["O", 0.7742, 0.3374, 0.7003], ["O", 0.7837, 0.4829, 0.6346], ["O", 0.5607, 0.0239, 0.4845], ["O", 0.5083, 0.3587, 0.9199], ["Si", 0.8937, 0.5207, 0.4822], ["O", 0.8936, 0.016, 0.3842], ["O", 0.9872, 0.2134, 0.6468], ["O", 0.4807, 0.7513, 0.3295], ["Hf", 0.104, 0.8391, 0.4734], ["O", 0.988, 0.433, 0.7474], ["O", 0.4122, 0.8387, 0.8639], ["O", 0.5911, 0.3511, 0.3947], ["Si", 0.0104, 0.8936, 0.7772], ["O", 0.2604, 0.0344, 0.6073], ["O", 0.0517, 0.7468, 0.3388], ["O", 0.3188, 0.4914, 0.3465], ["O", 0.9721, 0.425, 0.6456], ["Si", 0.6961, 0.4921, 0.5942], ["Si", 0.4871, 0.9012, 0.3384], ["O", 0.8867, 0.6875, 0.2736], ["O", 0.0272, 0.1348, 0.4578], ["O", 0.7839, 0.0295, 0.6054], ["Si", 0.6432, 0.3643, 0.3415], ["O", 0.4158, 0.8238, 0.6957], ["O", 0.4586, 0.9036, 0.3923], ["O", 0.97, 0.3099, 0.5665], ["O", 0.912, 0.9779, 0.6681], ["Si", 0.3377, 0.6739, 0.69], ["O", 0.7282, 0.4666, 0.8758], ["O", 0.5878, 0.5527, 0.781], ["Si", 0.3035, 0.9393, 0.2688], ["O", 0.3207, 0.9668, 0.7211], ["Si", 0.3311, 0.627, 0.3488], ["O", 0.0373, 0.8604, 0.4138], ["O", 0.3564, 0.9846, 0.81], ["O", 0.6278, 0.8646, 0.2574], ["O", 0.4052, 0.3004, 0.5387], ["O", 0.4541, 0.6152, 0.2534], ["Si", 0.5793, 0.6348, 0.8219], ["Si", 0.9592, 0.0389, 0.3337], ["O", 0.6847, 0.5002, 0.318], ["O", 0.7632, 0.3448, 0.3433], ["O", 0.2122, 0.5474, 0.7878], ["O", 0.5055, 0.4062, 0.7029], ["O", 0.9692, 0.6706, 0.4889], ["O", 0.8929, 0.0232, 0.5265], ["O", 0.4765, 0.1364, 0.5626], ["Si", 0.3222, 0.8981, 0.8561], ["Si", 0.0318, 0.7142, 0.2836], ["O", 0.8481, 0.0099, 0.2959], ["O", 0.8417, 0.3317, 0.8683], ["O", 0.4184, 0.8667, 0.555], ["O", 0.5097, 0.339, 0.8315], ["O", 0.7617, 0.2026, 0.5187], ["O", 0.9758, 0.8449, 0.7235], ["Si", 0.3601, 0.7974, 0.4302], ["O", 0.5258, 0.2596, 0.3112], ["Si", 0.4075, 0.2198, 0.2768], ["Si", 0.5643, 0.7295, 0.2827], ["O", 0.7485, 0.8155, 0.7287], ["Si", 0.1614, 0.8897, 0.5941], ["O", 0.1295, 0.191, 0.5429], ["Si", 0.7189, 0.0035, 0.2813], ["Si", 0.7696, 0.6496, 0.3112], ["O", 0.189, 0.6145, 0.7028], ["Si", 0.8431, 0.3128, 0.5544], ["O", 0.5833, 0.5693, 0.8714], ["Si", 0.8221, 0.3804, 0.6477], ["O", 0.2195, 0.8067, 0.6182], ["Si", 0.8582, 0.7601, 0.599], ["O", 0.958, 0.483, 0.4403], ["Si", 0.9848, 0.8204, 0.3629], ["O", 0.3512, 0.5154, 0.5568], ["H", 0.7048, 0.1639, 0.2529], ["H", 0.4384, 0.2913, 0.204], ["H", 0.3961, 0.6319, 0.2365], ["H", 0.3976, 0.0309, 0.202], ["H", 0.4261, 0.2929, 0.9107], ["H", 0.8216, 0.2624, 0.8476], ["H", 0.4096, 0.7723, 0.845], ["H", 0.407, 0.0769, 0.8934]]}, "structure_after_r2scan": {"lattice_angstrom": [[12.271, 0.0, 0.0], [-6.135, 10.627, 0.0], [0.0, 0.0, 28.712]], "sites_fractional": [["Mo", 0.1806, 0.6297, 0.0664], ["Te", 0.8506, 0.2992, 0.0041], ["Te", 0.8486, 0.2956, 0.1296], ["Mo", 0.3466, 0.9631, 0.0659], ["Te", 0.0136, 0.6303, 0.0043], ["Te", 0.0161, 0.6308, 0.1302], ["Mo", 0.1766, 0.1254, 0.0677], ["Te", 0.8474, 0.7958, 0.0047], ["Te", 0.8477, 0.7972, 0.13], ["Mo", 0.3463, 0.466, 0.0667], ["Te", 0.0134, 0.1291, 0.0043], ["Te", 0.0122, 0.1289, 0.1302], ["Mo", 0.5147, 0.7974, 0.0659], ["Te", 0.1806, 0.4638, 0.0035], ["Te", 0.1808, 0.4649, 0.1298], ["Mo", 0.5174, 0.3001, 0.0666], ["Te", 0.1786, 0.9621, 0.0038], ["Te", 0.1818, 0.9624, 0.13], ["Mo", 0.6811, 0.6294, 0.0676], ["Te", 0.3433, 0.2942, 0.0063], ["Te", 0.3461, 0.2977, 0.1276], ["Mo", 0.8464, 0.963, 0.0669], ["Te", 0.5152, 0.6295, 0.0038], ["Te", 0.5135, 0.6314, 0.1292], ["Mo", 0.6839, 0.1299, 0.0657], ["Te", 0.347, 0.7967, 0.0031], ["Te", 0.3477, 0.7966, 0.1284], ["Mo", 0.8493, 0.4641, 0.068], ["Te", 0.5159, 0.1323, 0.0037], ["Te", 0.5175, 0.1309, 0.1266], ["Mo", 0.0149, 0.7968, 0.0675], ["Te", 0.686, 0.466, 0.005], ["Te", 0.682, 0.4637, 0.1306], ["Mo", 0.0162, 0.2973, 0.0671], ["Te", 0.6817, 0.9629, 0.0029], ["Te", 0.6798, 0.9628, 0.1289], ["O", 0.0746, 0.9785, 0.502], ["Si", 0.8598, 0.8492, 0.6931], ["O", 0.4607, 0.2375, 0.2254], ["Si", 0.5141, 0.8997, 0.5127], ["Si", 0.2768, 0.5694, 0.5891], ["Si", 0.0204, 0.3474, 0.6177], ["O", 0.1707, 0.4314, 0.6103], ["Si", 0.5808, 0.4515, 0.8721], ["O", 0.6446, 0.3898, 0.5539], ["Si", 0.4129, 0.1133, 0.6145], ["Si", 0.6402, 0.3373, 0.4429], ["Si", 0.512, 0.2754, 0.5347], ["O", 0.38, 0.1938, 0.7586], ["O", 0.7055, 0.2464, 0.4329], ["O", 0.0006, 0.9413, 0.3281], ["O", 0.3256, 0.3388, 0.6323], ["O", 0.7139, 0.9877, 0.7756], ["O", 0.2485, 0.8273, 0.4468], ["O", 0.4379, 0.7918, 0.4735], ["O", 0.6239, 0.998, 0.3236], ["O", 0.9395, 0.2484, 0.3991], ["O", 0.3871, 0.617, 0.7224], ["O", 0.3711, 0.8997, 0.3087], ["O", 0.0898, 0.6813, 0.771], ["O", 0.471, 0.2459, 0.6405], ["O", 0.1573, 0.005, 0.776], ["O", 0.565, 0.0527, 0.7271], ["Si", 0.1034, 0.5262, 0.2928], ["O", 0.3072, 0.6686, 0.3998], ["Si", 0.832, 0.3627, 0.7498], ["O", 0.8866, 0.4565, 0.5296], ["Si", 0.7063, 0.0863, 0.7406], ["O", 0.7634, 0.2865, 0.6024], ["O", 0.3051, 0.0699, 0.2871], ["O", 0.4422, 0.6481, 0.8132], ["Si", 0.1146, 0.574, 0.7498], ["O", 0.0298, 0.59, 0.2683], ["O", 0.4536, 0.0272, 0.6436], ["O", 0.2388, 0.6435, 0.31], ["O", 0.7696, 0.0704, 0.4483], ["O", 0.3251, 0.2959, 0.2817], ["Si", 0.0326, 0.0845, 0.5074], ["O", 0.3172, 0.4161, 0.7766], ["Hf", 0.2807, 0.3409, 0.5678], ["Si", 0.4369, 0.9732, 0.6968], ["O", 0.1914, 0.8555, 0.5402], ["O", 0.3517, 0.6562, 0.6329], ["Si", 0.4646, 0.3741, 0.6503], ["O", 0.1348, 0.4284, 0.2655], ["O", 0.7791, 0.0952, 0.6925], ["O", 0.3886, 0.9683, 0.2245], ["O", 0.7472, 0.4719, 0.4624], ["O", 0.5675, 0.4868, 0.616], ["Si", 0.9055, 0.1175, 0.4233], ["Si", 0.3391, 0.5561, 0.7745], ["Si", 0.3042, 0.0469, 0.7665], ["O", 0.7896, 0.6354, 0.5703], ["Hf", 0.2057, 0.3444, 0.3038], ["O", 0.8342, 0.7208, 0.3615], ["O", 0.6384, 0.9051, 0.5339], ["Si", 0.0535, 0.7122, 0.8219], ["O", 0.6893, 0.7915, 0.8196], ["Si", 0.8229, 0.4596, 0.8429], ["O", 0.0327, 0.4564, 0.3399], ["Si", 0.7725, 0.9538, 0.5603], ["Si", 0.6959, 0.1365, 0.4698], ["O", 0.9822, 0.7911, 0.8119], ["O", 0.9173, 0.9586, 0.7896], ["O", 0.6718, 0.708, 0.3003], ["O", 0.3396, 0.9884, 0.9012], ["Si", 0.8631, 0.0823, 0.6528], ["O", 0.532, 0.2578, 0.4799], ["O", 0.0679, 0.184, 0.3253], ["Si", 0.7659, 0.8904, 0.7791], ["Hf", 0.8984, 0.3765, 0.3851], ["O", 0.7874, 0.4317, 0.787], ["O", 0.01, 0.8479, 0.5954], ["O", 0.7853, 0.8362, 0.5766], ["Hf", 0.4545, 0.379, 0.7686], ["O", 0.1773, 0.7924, 0.8531], ["O", 0.2166, 0.6422, 0.5602], ["Si", 0.2672, 0.7898, 0.5676], ["O", 0.9615, 0.5825, 0.8483], ["O", 0.154, 0.8349, 0.2589], ["O", 0.7808, 0.2201, 0.7679], ["O", 0.8191, 0.7437, 0.653], ["O", 0.7367, 0.1128, 0.2432], ["O", 0.7699, 0.3436, 0.6982], ["O", 0.7823, 0.4904, 0.6327], ["O", 0.5553, 0.0299, 0.4841], ["O", 0.5214, 0.3828, 0.9222], ["Si", 0.8921, 0.5265, 0.4806], ["O", 0.8848, 0.0178, 0.3826], ["O", 0.9872, 0.22, 0.6449], ["O", 0.473, 0.7484, 0.3293], ["Hf", 0.1025, 0.8457, 0.4722], ["O", 0.9836, 0.4419, 0.745], ["O", 0.4191, 0.8532, 0.8581], ["O", 0.5861, 0.3591, 0.395], ["Si", 0.0104, 0.9036, 0.7759], ["O", 0.2567, 0.0413, 0.6067], ["O", 0.0531, 0.7549, 0.3382], ["O", 0.3085, 0.4889, 0.3465], ["O", 0.9689, 0.4309, 0.6434], ["Si", 0.6932, 0.4999, 0.5932], ["Si", 0.4815, 0.8997, 0.3381], ["O", 0.8837, 0.6922, 0.2747], ["O", 0.0196, 0.1353, 0.456], ["O", 0.7804, 0.0368, 0.6052], ["Si", 0.6366, 0.3706, 0.3414], ["O", 0.4111, 0.8314, 0.694], ["O", 0.4569, 0.9042, 0.3924], ["O", 0.967, 0.3152, 0.5649], ["O", 0.9094, 0.9848, 0.6671], ["Si", 0.3333, 0.6818, 0.6875], ["O", 0.7282, 0.4906, 0.8707], ["O", 0.5865, 0.564, 0.7798], ["Si", 0.3001, 0.9416, 0.2697], ["O", 0.3196, 0.9773, 0.7202], ["Si", 0.323, 0.6257, 0.3487], ["O", 0.0409, 0.8714, 0.4126], ["O", 0.3531, 0.9966, 0.8094], ["O", 0.6184, 0.8605, 0.2564], ["O", 0.4032, 0.3104, 0.5379], ["O", 0.4478, 0.6089, 0.2572], ["Si", 0.5756, 0.6464, 0.8203], ["Si", 0.9515, 0.0418, 0.3321], ["O", 0.6774, 0.5062, 0.3181], ["O", 0.7579, 0.3535, 0.3441], ["O", 0.2085, 0.5561, 0.7844], ["O", 0.5007, 0.4159, 0.702], ["O", 0.9675, 0.6771, 0.4869], ["O", 0.8905, 0.0313, 0.5268], ["O", 0.4718, 0.1442, 0.5618], ["Si", 0.3228, 0.9061, 0.8543], ["Si", 0.0293, 0.7184, 0.283], ["O", 0.8425, 0.0162, 0.2939], ["O", 0.826, 0.3403, 0.8658], ["O", 0.4141, 0.873, 0.5546], ["O", 0.5019, 0.3514, 0.8328], ["O", 0.7592, 0.2096, 0.517], ["O", 0.9727, 0.8514, 0.7226], ["Si", 0.3567, 0.7992, 0.4299], ["O", 0.5176, 0.2649, 0.3129], ["Si", 0.4009, 0.2193, 0.2772], ["Si", 0.5593, 0.7285, 0.2834], ["O", 0.7458, 0.8243, 0.7278], ["Si", 0.1577, 0.8967, 0.5936], ["O", 0.1288, 0.1994, 0.54], ["Si", 0.7097, 0.0012, 0.2786], ["Si", 0.7679, 0.6553, 0.3125], ["O", 0.1841, 0.6213, 0.6994], ["Si", 0.8406, 0.3194, 0.5529], ["O", 0.5745, 0.582, 0.8702], ["Si", 0.819, 0.3866, 0.6459], ["O", 0.2147, 0.8126, 0.6173], ["Si", 0.8543, 0.7672, 0.5985], ["O", 0.9557, 0.4875, 0.4391], ["Si", 0.9845, 0.8266, 0.3621], ["O", 0.3477, 0.5237, 0.5544], ["H", 0.6672, 0.1167, 0.2294], ["H", 0.4278, 0.2685, 0.2013], ["H", 0.4555, 0.601, 0.2238], ["H", 0.4093, 0.0424, 0.2061], ["H", 0.4334, 0.3216, 0.9189], ["H", 0.8007, 0.2671, 0.8467], ["H", 0.4139, 0.784, 0.8402], ["H", 0.4086, 0.0735, 0.9002]]}, "definitions": "The barrier for holes is the channel's valence edge less the insulator's, and that for electrons is the insulator's conduction edge less the channel's. By our own rule, the glass's valence edge passes over one filled level for every 20 anions, which in oxides usually puts it 0.2 to 0.7 eV under the highest, and with nitrogen can put it further. Its conduction edge passes over up to as many empty levels that are spread over fewer than ten atoms.", "run_times": ["r²SCAN and HSE06 on the channel in our DFT code, 2 runs (3 to 12 atoms): 17 to 235 s each on 16 vCPUs (AMD EPYC, Intel Xeon).", "melt, quench and vibrations of the glass with PET-MAD, 6 runs (114 atoms): 2,569 to 2,647 s each on 4 vCPUs (AMD EPYC).", "r²SCAN relaxation of the glass in our DFT code, 6 runs (114 atoms): 123 to 323 s each on 16 vCPUs (AMD EPYC, Intel Xeon).", "levels of the glass in our DFT code, once with HSE06 and twice with dielectric-dependent PBE0, 6 runs (114 atoms): 223 to 369 s each on 16 vCPUs (AMD EPYC, Intel Xeon).", "melt and quench of the film with PET-MAD, 16 runs (168 atoms): 1,228 to 3,355 s each on 4 vCPUs (AMD EPYC, Intel Xeon).", "relaxation of the sheet on the film with PET-MAD and D3, 16 runs (204 atoms): 530 to 1,029 s each on 4 vCPUs (AMD EPYC, Intel Xeon).", "r²SCAN+rVV10 relaxation of the stack in our DFT code, 16 runs (204 atoms): 97 to 325 s each on 16 vCPUs (AMD EPYC, Intel Xeon)."]}